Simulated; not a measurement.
{"formula": "RbTbSe2", "space_group": "R-3m", "property": "refractive index and optical absorption", "method": {"name": "r²SCAN+rVV10 by independent particles, moved to HSE06's gap, without excitons, local fields, phonons or spin–orbit coupling", "program": "our DFT code"}, "notes": ["The 4f electrons of Tb are held in the core, so every transition from or to them is missing, and the real crystal can absorb light below these onsets.", "The onsets share the error of HSE06's gap. In our tests on six semiconductors with 4f electrons in the core, HSE06's gap was narrower than the measured one, mostly an edge of absorption, by 0.35 eV on average and by up to 0.6.", "Coordinates of k are in the reciprocal axes of the conventional cell.", "The remaining notes are on the crystal's structure and ground state.", "Tb is calculated as trivalent, with its 4f electrons held in the core, so their moment and levels are left out. Its PAW file is pslibrary's, regenerated with an added f projector that was set by agreement with VASP.", "The gap in r²SCAN+rVV10 is usually too narrow, but the 4f levels that are left out, above all Pr's and Tb's, can really lie inside a wide gap, and make the real one narrower still."], "structure": {"cell": {"a": 4.207, "c": 23.691}, "sites": [["Rb", "3a", 0, 0, 0], ["Tb", "3b", 0, 0, 0.5], ["Se", "6c", 0, 0, 0.2327]], "relaxed_in": "r²SCAN+rVV10", "starting_structure": "a measured one from the Crystallography Open Database"}, "values": {"refractive_index_at_long_wavelengths": 2.26, "electronic_permittivity": 5.12, "refractive_index_at_589_nm": 2.4, "refractive_index_at_589_nm_by_polarisation": {"across c": 2.45, "along c": 2.3}, "birefringence_at_long_wavelengths": 0.107, "birefringence_at_589_nm": 0.147, "abbe_number": 11, "onset_of_direct_absorption_at_1_per_μm_eV": 3.5, "onset_above_band_gap_eV": 0.81, "onset_of_direct_absorption_at_10_per_μm_eV": 3.57, "direct_absorption_at_589_nm_per_μm": 0, "efficiency_of_an_ideal_solar_cell_0.5_μm_thick_by_direct_absorption_percent": 0.9}, "ground_state": {"method": "r²SCAN+rVV10", "program": "our DFT code", "energy_above_hull_meV_per_atom": 0, "magnetic_order_without_4f_moments": "none"}, "notes_on_the_results": {"notes": ["Every transition is moved up by 0.55 eV, which makes the least direct gap 3.50 eV, as in HSE06. The band gap in HSE06 is 2.69 eV, and without phonons nothing is absorbed between the two.", "The transition across r²SCAN+rVV10's least direct gap, at the zone-boundary point k = (0, 0.5, 1), is allowed: its Kane energy 2|p|²/m is 2.20 eV, as a mean over polarisations (3.3 across c and 0.00 along c). Another strong transition lies only 0.06 eV higher, and isn't counted.", "The polarisations' onsets lie close together: their spread, from where one reaches 1 per μm to where all do, is 0.03 eV.", "Up to 10 eV, the mean ε₂, smoothed, has peaks of 8.6 at 4.1 eV and 7.8 at 6.7 eV.", "Sunlight (AM1.5G) offers 4.1 mA/cm² above the band gap of 2.69 eV, of which a film 500 nm thick on a mirror, with no reflection at its front, absorbs 0.4 by direct transitions. With only the radiative loss of a perfect absorber with that gap, a film's efficiency would be 0.9%. With so indirect a gap a real film also absorbs with a phonon's help, as silicon does, and could be far more efficient."], "on_the_method": {"known_error": "We have no test with 4f electrons held in the core, and in our tests on 54 other crystals with direct gaps over 1.2 eV, it missed the refractive index measured below the gap by 3% on average."}}, "run_times": {"this_property": ["Our DFT code, HSE06 single point with band energies (4 atoms, 100 k-points, bands at 2 k-points): 43 s on 16 vCPUs (AMD EPYC).", "Our DFT code, r²SCAN+rVV10 single point with independent-particle optics, 2 runs (4 atoms, 196 k-points): 10 s (1 k-point for the optics, 15 empty bands) and 1.9 min (27 empty bands) on 4 vCPUs (AMD EPYC).", "Together these used 20 vCPU-minutes."]}}